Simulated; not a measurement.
{"formula": "Rb2PaWO6", "space_group": "Fm-3m", "property": "plasma frequency and Fermi velocity", "method": {"name": "r²SCAN", "program": "The DFT code and BoltzTraP2 26.3.1", "known_error": "In our tests on 28 metals, its plasma frequencies missed the measured ones by 13% in the median and were mostly too high, most of all in the magnets Fe and FeSn, at 1.7 and 2.6 times the measured."}, "notes": ["BoltzTraP2 interpolated the bands from 56 irreducible k-points. The sums over the Fermi surface are at 300 K, without spin–orbit coupling. The plasma frequency is Drude's, unscreened. All electrons are taken to have one mean free path λ, which isn't calculated. Correlations that make electrons heavier are left out.", "In reality an actinide's 5f bands are much changed by spin–orbit coupling and by correlation, which are left out, so these figures are only a rough guide wherever those bands reach the Fermi level.", "These are the figures of the magnetic order that is given, and can change much with that order.", "The remaining notes are on the crystal's structure and ground state.", "Few compounds of Pa have been made, so a missing competing phase is likelier than usual.", "Without a U, r²SCAN can turn an insulating oxide or halide with moments into a metal.", "The magnetic orders were compared without spin–orbit coupling, which is strong on W, and can change which is lowest.", "r²SCAN can give a metal moments that are too large, or that the real one lacks, and can choose the wrong order."], "caution": "The crystal's structure or ground state is in some doubt; see the notes after the results.", "values": {"plasma_frequency_eV": 1.72, "rms_fermi_velocity_1e5_m_per_s": 1.83, "resistivity_times_mean_free_path_1e-16_ohm_m2": 32.9, "spin_polarisation_of_current_percent": 100}, "structure": {"cell": {"a": 8.367}, "sites": [["Rb", "8c", 0.25, 0.25, 0.25], ["Pa", "4a", 0, 0, 0], ["W", "4b", 0.5, 0.5, 0.5], ["O", "24e", 0.2643, 0, 0]], "relaxed_in": "r²SCAN", "starting_structure": "a calculated one from the Alexandria database"}, "ground_state": {"method": "r²SCAN", "program": "dft", "energy_above_hull_meV_per_atom": 88, "magnetic_order": "ferromagnetic"}, "notes_on_the_results": {"notes": ["The mean plasma frequency is 1.72 eV for the majority spin and 0.00 eV for the minority spin, which add in squares. In these sums the two spins have 0.49 and 0.00 states per eV and atom. With one relaxation time, the current's spin polarisation is 100%, in favour of the majority spin.", "The remaining notes are on the crystal's structure and ground state.", "The crystal's relaxation began in space group I4/mmm with 10 atoms in the primitive cell, and ended within 0.03 Å of the higher symmetry of space group Fm-3m.", "The W ions lie on a symmetry axis and, by a rough count from the net moment, may have their d level partly filled. Uniform strains that split it led to no clearly lower state, but no run started from a Jahn–Teller distortion that alternates from ion to ion. So r²SCAN could have missed a gap that needs such a distortion, or an order of the orbitals or charges."]}, "run_times": {"this_property": ["r²SCAN single point with band energies, 3 runs (10 atoms, 864 k-points, spin-polarised): from 9 s (bands at 29 k-points) to 32 s (bands at 320 k-points) on 16 vCPUs, summing to 50 s.", "BoltzTraP2, band interpolation and Boltzmann transport, 2 runs (10 atoms, 6 bands): 3 s (29 irreducible k-points) and 4 s (56 irreducible k-points) on 4 vCPUs (AMD EPYC).", "Together these used 14 vCPU-minutes."]}}